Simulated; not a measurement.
{"formula": "AcGeMoO6", "space_group": "P312", "property": "relaxed structure and formation energy", "method": {"name": "r²SCAN+U (U = 2.7 eV on Mo)", "program": "dft", "known_error": "On oxides and halides with a U in our tests, it missed measured formation enthalpies by 0.03 eV per atom and volumes by 1% on average."}, "notes": ["A learned potential took the relaxation's first steps, and DFT finished it. No distortion of lower symmetry was looked for, except any that an order of spins or orbitals brings, so the crystal may be unstable against one.", "The values with spin–orbit coupling rest on a further run, with no atom moved and the spins started along c. All the others leave it out.", "The hull is built from a list of measured and predicted phases of these elements, in the same method. Most of those were relaxed by a learned potential and then loosely by DFT, which in a few left the potential's cell as it was.", "The energies of the metals with a U, and of O₂, F₂ and Cl₂, each have a shift that is fitted to measured formation enthalpies.", "Our list of phases has no other structure of this formula, so none was compared.", "Actinium has no stable isotope, so this crystal is radioactive.", "Its gap is called direct or indirect in the zone of the magnetic cell, which is twice as large as the crystal's primitive cell and folds its bands.", "The gap in r²SCAN+U may be too narrow, but a U on Mo or W can also open a gap in a crystal that is really a metal.", "r²SCAN+U can choose the wrong magnetic order, or give one to a crystal that really has none.", "A U can give moments to a compound with one d electron that really has none, as it does the metal SrVO₃, and VO₂, whose ions really pair."], "caution": "Some of these results are doubtful; see the notes after them.", "structure": {"cell": {"a": 5.174, "c": 5.308}, "sites": [["Ac", "1a", 0, 0, 0], ["Ge", "1d", "1/3", "2/3", 0.5], ["Mo", "1f", "2/3", "1/3", 0.5], ["O", "6l", 0.0106, 0.395, 0.2961]], "relaxed_in": "r²SCAN+U (U = 2.7 eV on Mo)", "before_relaxation": {"source": "a calculated one from the Alexandria database", "space_group": "P312", "cell": {"a": 5.242, "c": 5.341}, "sites": [["Ac", "1a", 0, 0, 0], ["Ge", "1d", "1/3", "2/3", 0.5], ["Mo", "1f", "2/3", "1/3", 0.5], ["O", "6l", 0.0108, 0.3909, 0.2946]]}}, "values": {"formation_energy_eV_per_atom": -2.549, "energy_above_hull_meV_per_atom": 35, "band_gap_eV": 1.66, "gap_is_direct": false, "least_direct_gap_eV": 1.73, "density_g_per_cm3": 6.63, "volume_Å3_per_atom": 13.68, "magnetic_order": "antiferromagnetic", "kind_of_order_is_decided_in_this_method": true, "net_moment_μB_per_formula_unit": 0.0, "formation_energy_with_spin_orbit_eV_per_atom": -2.546, "band_gap_with_spin_orbit_eV": 1.64, "dimensions_of_bonding": 3, "is_polar": false, "nearest_neighbours_Å": {"Ge–O": 1.89, "Mo–O": 1.97, "Ac–O": 2.56}, "neighbours": {"Ac": "6 O at 2.56 Å [AcO₆ octahedron, angles 86 to 95°]", "Ge": "6 O at 1.89 Å [GeO₆ octahedron, angles 80 to 100°]", "Mo": "6 O at 1.97 Å [MoO₆ octahedron, angles 77 to 100°]", "O": "1 Ge at 1.89 Å, 1 Mo at 1.97 Å (Ge–O–Mo 101°) and 1 Ac at 2.56 Å"}, "shortest_distances_of_other_pairs_Å": {"Ge–Mo": 2.99, "Ac–Ge": 4.0, "Ac–Mo": 4.0}, "lowest_mixture_of_other_formulas": [{"formula": "Ac2Ge3O9", "space_group": "C2/m", "share_of_atoms": 0.518, "formation_energy_eV_per_atom": -2.71, "structure_is_by_analogy": true}, {"formula": "Ac2Mo3O12", "space_group": "C2/c", "share_of_atoms": 0.315, "formation_energy_eV_per_atom": -2.658, "structure_is_by_analogy": true}, {"formula": "MoO2", "space_group": "P4_2/mnm", "share_of_atoms": 0.167, "formation_energy_eV_per_atom": -2.052, "structure_is_from": "the Materials Project"}], "energy_above_that_mixture_meV_per_atom": 35}, "notes_on_the_results": {"notes": ["Through its 6 O, Ac shares corners with 6 Ge and 6 Mo. Through its 6 O, Ge shares edges with 3 Mo, and corners with 6 Ac. Through its 6 O, Mo shares edges with 3 Ge, and corners with 6 Ac.", "The formation energy is relative to fcc Ac, diamond Ge, Mo's fitted energy and O₂'s fitted energy.", "Occupations of the d shells' natural orbitals, out of 1 for each spin, with U = 2.7 eV on Mo: Mo, majority 0.97, 0.40 × 2, 0.32, 0.31 and minority 0.38 × 2, 0.28 × 2, 0.18.", "The electrons with a U may settle in several states, and this is the lowest that a search found in this cell."]}, "run_times": {"relaxation_and_ground_state": ["The learned potential PET-MAD, first guess at the structure, which DFT may not use (9 atoms): 10 s on 4 vCPUs (AMD EPYC).", "r²SCAN+U single point, 11 runs: from 10 s (9 atoms, 4×4×4 k-mesh, light settings) to 72 s (9 atoms, 8×8×8 k-mesh, spin-polarised) on 4 vCPUs, summing to 5.9 min.", "r²SCAN+U single point, 2 runs (spin-polarised): 20 s (36 atoms, 16 k-points, light settings) and 42 s (18 atoms, 256 k-points) on 16 vCPUs.", "r²SCAN+U search for the lowest filling of the orbitals, 2 runs (spin-polarised, light settings): 25 s (18 atoms, 12 k-points) and 29 s (9 atoms, 3×3×3 k-mesh) on 4 vCPUs (Intel Xeon).", "r²SCAN+U relaxation (9 atoms, 81 k-points, spin-polarised, 6 steps): 2.0 min on 4 vCPUs (Intel Xeon).", "r²SCAN+U single point with band energies, 2 runs (18 atoms, 256 k-points, spin-polarised): 83 s (bands at 16 k-points) and 1.8 min (bands at 78 k-points) on 16 vCPUs (Intel Xeon).", "r²SCAN+U single point with band energies (18 atoms, 30 k-points, bands at 12 k-points, spin-polarised): 66 s on 4 vCPUs (Intel Xeon).", "r²SCAN+U+SOC single point with band energies (18 atoms, 30 k-points, bands at 12 k-points): 1.9 min on 16 vCPUs (Intel Xeon).", "Together these used 2.3 vCPU-hours."]}}